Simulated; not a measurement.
{"material": "Hf₂Cu on InP(110)", "family": "metallic compounds on III–V and II–VI semiconductors", "design": {"semiconductor": "InP", "face": "(110)", "contact": "Hf2Cu"}, "name": "Hf₂Cu on InP(110)", "semiconductor": "InP", "semiconductor_face": "(110)", "contact": "Hf2Cu", "contact_structure": "relaxed from COD 1524980", "contact_space_group": "I4/mmm", "spin": "none, so any magnetic order is left out", "terminating_element": null, "segregated_element": null, "method": "Periodic cells of alternating semiconductor and contact, each with two interfaces and its own orientation of the contact, which takes the strain. The learned potential PET-MAD chose each cell's endings and arrangement. Our DFT code then relaxed all but the semiconductor's middle in r²SCAN (PAW, 480 eV). A barrier joins r²SCAN's Fermi level to the bulk's HSE06 band edges through the electrostatic potential in that middle, with spin–orbit coupling in the valence edge. It and the interface energy are means of the cell's two interfaces. The interface energy is against the bulk semiconductor and the strained contact, whose strain energy is the learned potential's, at the chemical potentials given, which are in the middle of any range that is left free, and against the pure element for any added atoms. That with no reservoir has each cell at the potentials that favour it least, of those that the two crystals allow. A relaxation has settled once its forces are under 0.12 eV/Å and the next step promises under 0.03 eV, or once they are under 0.35 eV/Å and two steps have gained under 0.03 eV.", "check_against_measurements": {"summary": "This method failed its comparison with measurements on such contacts. Against 47 published barriers of cleanly laid contacts on III–V crystals, nearly all pure metals and two on an antimony-covered face, it was 0.30 eV off (root mean square), and 0.19 eV too low on average. The difference between two contacts on one crystal was 0.22 eV off, which is worse than the 0.17 eV of predicting none, though the difference between two semiconductors under one metal did beat that. These compounds, the ordered alloys and interface energies are unchecked. So these values are this method's, and aren't known to be a real contact's.", "properties": {}}, "notes": ["every interface is clean and at 0 K; the search lets the outer 3 to 4 Å of each crystal mix, which for a reactive metal can take up most or all of the contact, as that may be only 11 Å thick", "the search is short and can miss the lowest arrangement, and the barriers have no image lowering or band bending", "the k-mesh is shifted to leave out the zone's centre, so states at a band's very edge aren't sampled; a negative barrier means that the Fermi level lies in the band, and its size is rough", "VASP supplied the band edges' small steps from the k-mesh to the true extrema, and the spin–orbit shift"], "caution": "Some of these results are doubtful; see the notes after them.", "electron_barrier_eV": 0.22, "hole_barrier_eV": 1.12, "hse06_band_gap_eV": 1.34, "interface_energy_J_per_m2": -1.07, "interface_energy_with_no_reservoir_J_per_m2": -0.69, "values_are": "means over the cells", "cells_without_a_result": 0, "barrier_standard_error_eV": 0.19, "barrier_standard_error_is": "from the difference between a cell's two interfaces", "chemical_potentials_against_the_elements_eV": {"In": -0.38, "P": -0.38, "Hf": -0.12, "Cu": -0.23}, "cells": [{"contact_face": "(001)", "contact_strains_percent": [5.7, -6.5], "area_angstrom2": 98.6, "formula": "Cu21Hf59In44P51", "electron_barrier_eV": 0.18, "hole_barrier_eV": 1.16, "interface_energy_J_per_m2": -1.22, "rough_electron_barriers_at_the_semiconductors_upper_and_lower_faces_from_the_field_in_its_middle_eV": [0.55, -0.19], "depth_of_the_deepest_atom_whose_bonding_differs_from_the_bulks_angstrom": 4.0, "k_mesh": [4, 2, 1], "largest_force_eV_per_angstrom": 0.068, "relaxation_settled": true, "thickest_mixed_layer_angstrom": 4.5, "contact_atoms": 80, "contact_atoms_over_3.6_angstrom_from_the_semiconductors": 32, "structure_from_the_learned_potential": {"lattice_angstrom": [[0.0, 5.904, 0.0], [-16.698, 0.0, 0.0], [-0.359, 1.608, 38.766]], "species": ["Hf", "Hf", "Hf", "Hf", "Hf", "Hf", "Hf", "Hf", "Hf", "Hf", "P", "P", "P", "P", "P", "Hf", "Hf", "Hf", "Hf", "Hf", "Hf", "Hf", "Hf", "P", "Hf", "In", "P", "P", "P", "P", "In", "In", "In", "P", "P", "In", "In", "In", "In", "P", "P", "In", "In", "In", "In", "P", "P", "P", "P", "In", "In", "In", "In", "P", "P", "P", "P", "In", "In", "In", "In", "P", "P", "P", "P", "In", "In", "In", "In", "P", "P", "P", "P", "In", "In", "In", "In", "P", "P", "P", "P", "In", "In", "In", "In", "P", "P", "P", "P", "In", "P", "In", "P", "P", "In", "In", "P", "In", "P", "In", "In", "In", "In", "Hf", "P", "In", "In", "Cu", "P", "P", "P", "In", "Hf", "Hf", "Hf", "Hf", "Hf", "Hf", "Hf", "Hf", "Hf", "P", "P", "P", "P", "Hf", "Hf", "Hf", "Hf", "Hf", "Hf", "Hf", "Hf", "Hf", "Hf", "Cu", "Cu", "Cu", "Cu", "Cu", "Cu", "Cu", "Cu", "Cu", "Cu", "Hf", "Hf", "Hf", "Hf", "Hf", "Hf", "Hf", "Hf", "Hf", "Hf", "Hf", "Hf", "Hf", "Hf", "Hf", "Hf", "Hf", "Hf", "Hf", "Hf", "Cu", "Cu", "Cu", "Cu", "Cu", "Cu", "Cu", "Cu", "Cu", "Cu"], "cartesian_positions_angstrom": [[-12.311, 5.385, -14.616], [-12.457, 2.387, -14.43], [-9.465, 2.446, -14.517], [-9.349, 5.427, -14.498], [-15.507, 5.463, -14.156], [-2.533, 2.526, -14.181], [-6.351, 2.569, -14.123], [-15.528, 2.472, -13.841], [-2.628, 5.507, -14.189], [-6.318, 5.549, -13.98], [-13.663, 4.098, -12.863], [-4.437, 3.891, -12.961], [-0.735, 4.125, -12.987], [-8.247, 3.864, -12.692], [-10.83, 0.846, -12.664], [-0.8, 0.824, -12.09], [-4.383, 1.194, -12.019], [-13.388, 0.652, -11.974], [-8.229, 1.198, -11.911], [-11.132, 3.883, -12.103], [-2.615, 4.187, -11.161], [-6.243, 4.29, -11.098], [-15.498, 4.382, -11.022], [-15.425, 1.907, -11.061], [-10.699, 0.414, -10.015], [-9.315, 3.262, -9.846], [-12.986, 4.978, -9.841], [-8.119, 5.6, -9.742], [-4.366, 5.472, -9.774], [-0.763, 5.231, -9.702], [-2.383, 1.668, -9.67], [-6.209, 1.812, -9.639], [-13.187, 2.407, -9.518], [-10.48, 1.574, -7.538], [-14.526, 1.567, -7.373], [-16.642, 0.049, -7.322], [-12.562, 5.869, -7.277], [-8.408, 0.122, -7.171], [-4.18, 5.901, -7.209], [-2.085, 1.423, -7.178], [-6.256, 1.432, -7.157], [-10.436, 2.952, -5.218], [-6.262, 2.952, -5.218], [-2.087, 2.952, -5.218], [-14.611, 2.952, -5.218], [-12.524, 4.428, -5.218], [-8.349, 4.428, -5.218], [-4.174, 4.428, -5.218], [0.0, 4.428, -5.218], [-8.349, 0.0, -3.131], [-4.174, 0.0, -3.131], [0.0, 0.0, -3.131], [-12.524, 0.0, -3.131], [-10.436, 1.476, -3.131], [-6.262, 1.476, -3.131], [-2.087, 1.476, -3.131], [-14.611, 1.476, -3.131], [-6.262, 2.952, -1.044], [-2.087, 2.952, -1.044], [-14.611, 2.952, -1.044], [-10.436, 2.952, -1.044], [-8.349, 4.428, -1.044], [-4.174, 4.428, -1.044], [0.0, 4.428, -1.044], [-12.524, 4.428, -1.044], [-4.174, 0.0, 1.044], [0.0, 0.0, 1.044], [-12.524, 0.0, 1.044], [-8.349, 0.0, 1.044], [-6.262, 1.476, 1.044], [-2.087, 1.476, 1.044], [-14.611, 1.476, 1.044], [-10.436, 1.476, 1.044], [-2.087, 2.952, 3.131], [-14.611, 2.952, 3.131], [-10.436, 2.952, 3.131], [-6.262, 2.952, 3.131], [-4.174, 4.428, 3.131], [0.0, 4.428, 3.131], [-12.524, 4.428, 3.131], [-8.349, 4.428, 3.131], [0.0, 0.0, 5.218], [-12.524, 0.0, 5.218], [-8.349, 0.0, 5.218], [-4.174, 0.0, 5.218], [-2.087, 1.476, 5.218], [-14.611, 1.476, 5.218], [-10.436, 1.476, 5.218], [-6.262, 1.476, 5.218], [-2.02, 3.157, 7.16], [-4.197, 4.48, 7.288], [-10.52, 2.87, 7.356], [-16.548, 4.52, 7.331], [-8.4, 4.354, 7.342], [-6.264, 2.883, 7.408], [-14.729, 2.711, 7.454], [-12.542, 4.415, 7.549], [-11.338, 0.469, 8.781], [-1.698, 1.528, 9.037], [-3.807, 0.109, 9.308], [-16.05, 0.318, 9.287], [-8.599, 5.48, 9.65], [-6.324, 1.586, 9.916], [-13.026, 2.853, 9.968], [-12.918, 0.373, 10.921], [-4.54, 3.821, 11.108], [-1.625, 2.821, 11.211], [-10.733, 5.497, 11.287], [-15.05, 3.531, 11.268], [-7.805, 3.621, 11.481], [-11.064, 3.205, 11.457], [-1.263, 0.094, 12.086], [-15.001, 1.099, 12.18], [-8.176, 1.133, 12.232], [-4.453, 0.943, 12.303], [-13.04, 4.332, 12.888], [-11.904, 1.396, 13.107], [-16.314, 3.9, 13.491], [-9.665, 4.18, 13.42], [-6.304, 4.162, 13.46], [-2.937, 4.07, 13.61], [-6.328, 1.115, 14.034], [-16.242, 1.387, 14.433], [-9.646, 1.192, 14.287], [-2.896, 1.144, 14.32], [-14.404, 5.602, 15.275], [-14.119, 2.641, 15.285], [-7.891, 2.65, 15.658], [-1.199, 5.579, 15.704], [-4.688, 5.571, 15.584], [-7.961, 5.589, 15.65], [-4.696, 2.597, 15.596], [-11.335, 5.619, 15.706], [-11.133, 2.727, 15.827], [-1.324, 2.654, 15.814], [-9.512, 4.158, 17.507], [-6.104, 4.13, 17.378], [-3.068, 4.177, 17.25], [-15.967, 4.069, 16.936], [-13.133, 4.165, 17.337], [-9.519, 1.145, 17.545], [-6.095, 1.144, 17.417], [-3.059, 1.096, 17.345], [-15.983, 1.226, 17.03], [-13.129, 1.14, 17.338], [-7.734, 5.593, 19.026], [-4.482, 5.582, 19.145], [-1.274, 5.581, 18.971], [-14.814, 5.59, 18.944], [-11.356, 5.583, 18.946], [-7.753, 2.645, 18.998], [-4.467, 2.65, 19.106], [-1.276, 2.636, 19.006], [-14.785, 2.651, 18.96], [-11.374, 2.638, 18.97], [-9.499, 4.113, 20.963], [-6.152, 4.117, 21.221], [-2.882, 4.111, 21.352], [-16.417, 4.106, 21.184], [-13.089, 4.119, 21.011], [-9.565, 1.16, 20.961], [-6.127, 1.186, 21.227], [-2.849, 1.167, 21.336], [-16.372, 1.164, 21.182], [-13.11, 1.158, 21.003], [-11.28, 2.667, 22.378], [-7.926, 2.606, 22.685], [-4.828, 2.69, 23.203], [-0.998, 2.687, 23.224], [-14.702, 2.738, 22.756], [-11.27, 5.511, 22.397], [-7.906, 5.653, 22.667], [-4.82, 5.617, 23.13], [-0.986, 5.563, 23.153], [-14.72, 5.48, 22.749]]}, "structure_relaxed_in_r2scan": {"lattice_angstrom": [[0.0, 5.904, 0.0], [-16.698, 0.0, 0.0], [-0.342, 1.644, 38.771]], "species": ["Hf", "Hf", "Hf", "Hf", "Hf", "Hf", "Hf", "Hf", "Hf", "Hf", "P", "P", "P", "P", "P", "Hf", "Hf", "Hf", "Hf", "Hf", "Hf", "Hf", "Hf", "P", "Hf", "In", "P", "P", "P", "P", "In", "In", "In", "P", "P", "In", "In", "In", "In", "P", "P", "In", "In", "In", "In", "P", "P", "P", "P", "In", "In", "In", "In", "P", "P", "P", "P", "In", "In", "In", "In", "P", "P", "P", "P", "In", "In", "In", "In", "P", "P", "P", "P", "In", "In", "In", "In", "P", "P", "P", "P", "In", "In", "In", "In", "P", "P", "P", "P", "In", "P", "In", "P", "P", "In", "In", "P", "In", "P", "In", "In", "In", "In", "Hf", "P", "In", "In", "Cu", "P", "P", "P", "In", "Hf", "Hf", "Hf", "Hf", "Hf", "Hf", "Hf", "Hf", "Hf", "P", "P", "P", "P", "Hf", "Hf", "Hf", "Hf", "Hf", "Hf", "Hf", "Hf", "Hf", "Hf", "Cu", "Cu", "Cu", "Cu", "Cu", "Cu", "Cu", "Cu", "Cu", "Cu", "Hf", "Hf", "Hf", "Hf", "Hf", "Hf", "Hf", "Hf", "Hf", "Hf", "Hf", "Hf", "Hf", "Hf", "Hf", "Hf", "Hf", "Hf", "Hf", "Hf", "Cu", "Cu", "Cu", "Cu", "Cu", "Cu", "Cu", "Cu", "Cu", "Cu"], "cartesian_positions_angstrom": [[-12.297, 5.342, -14.595], [-12.48, 2.335, -14.435], [-9.483, 2.451, -14.52], [-9.359, 5.425, -14.458], [-15.53, 5.444, -14.129], [-2.553, 2.503, -14.224], [-6.33, 2.516, -14.149], [-15.577, 2.468, -13.875], [-2.637, 5.47, -14.217], [-6.313, 5.481, -14.015], [-13.685, 4.065, -12.87], [-4.446, 3.828, -12.974], [-0.752, 4.097, -12.965], [-8.222, 3.824, -12.726], [-10.817, 0.919, -12.67], [-0.873, 0.812, -12.118], [-4.381, 1.197, -12.026], [-13.38, 0.636, -12.003], [-8.15, 1.206, -11.956], [-11.253, 3.675, -12.033], [-2.656, 4.144, -11.184], [-6.228, 4.24, -11.137], [-15.456, 4.417, -10.984], [-15.466, 1.89, -11.146], [-10.684, 0.464, -10.065], [-9.224, 3.235, -9.901], [-12.954, 5.026, -9.839], [-8.15, 5.579, -9.754], [-4.393, 5.469, -9.764], [-0.798, 5.176, -9.697], [-2.394, 1.618, -9.662], [-6.158, 1.81, -9.636], [-13.258, 2.399, -9.559], [-10.478, 1.596, -7.527], [-14.55, 1.566, -7.383], [-16.668, 0.041, -7.336], [-12.551, 5.893, -7.277], [-8.404, 0.119, -7.195], [-4.182, 5.892, -7.21], [-2.096, 1.429, -7.168], [-6.254, 1.437, -7.155], [-10.436, 2.952, -5.218], [-6.262, 2.952, -5.218], [-2.087, 2.952, -5.218], [-14.611, 2.952, -5.218], [-12.524, 4.428, -5.218], [-8.349, 4.428, -5.218], [-4.174, 4.428, -5.218], [0.0, 4.428, -5.218], [-8.349, 0.0, -3.131], [-4.174, 0.0, -3.131], [0.0, 0.0, -3.131], [-12.524, 0.0, -3.131], [-10.436, 1.476, -3.131], [-6.262, 1.476, -3.131], [-2.087, 1.476, -3.131], [-14.611, 1.476, -3.131], [-6.262, 2.952, -1.044], [-2.087, 2.952, -1.044], [-14.611, 2.952, -1.044], [-10.436, 2.952, -1.044], [-8.349, 4.428, -1.044], [-4.174, 4.428, -1.044], [0.0, 4.428, -1.044], [-12.524, 4.428, -1.044], [-4.174, 0.0, 1.044], [0.0, 0.0, 1.044], [-12.524, 0.0, 1.044], [-8.349, 0.0, 1.044], [-6.262, 1.476, 1.044], [-2.087, 1.476, 1.044], [-14.611, 1.476, 1.044], [-10.436, 1.476, 1.044], [-2.087, 2.952, 3.131], [-14.611, 2.952, 3.131], [-10.436, 2.952, 3.131], [-6.262, 2.952, 3.131], [-4.174, 4.428, 3.131], [0.0, 4.428, 3.131], [-12.524, 4.428, 3.131], [-8.349, 4.428, 3.131], [0.0, 0.0, 5.218], [-12.524, 0.0, 5.218], [-8.349, 0.0, 5.218], [-4.174, 0.0, 5.218], [-2.087, 1.476, 5.218], [-14.611, 1.476, 5.218], [-10.436, 1.476, 5.218], [-6.262, 1.476, 5.218], [-1.987, 3.169, 7.163], [-4.172, 4.487, 7.309], [-10.53, 2.906, 7.341], [-16.526, 4.534, 7.355], [-8.393, 4.366, 7.342], [-6.265, 2.877, 7.405], [-14.716, 2.688, 7.48], [-12.551, 4.453, 7.506], [-11.395, 0.505, 8.765], [-1.649, 1.552, 9.061], [-3.756, 0.151, 9.314], [-15.963, 0.349, 9.319], [-8.629, 5.539, 9.623], [-6.363, 1.623, 9.911], [-13.007, 2.86, 9.98], [-12.934, 0.332, 10.921], [-4.59, 3.872, 11.115], [-1.571, 2.824, 11.259], [-10.802, 5.414, 11.227], [-14.995, 3.469, 11.318], [-7.734, 3.708, 11.417], [-10.988, 3.138, 11.472], [-1.284, 0.07, 12.096], [-14.998, 1.014, 12.239], [-8.251, 1.201, 12.201], [-4.454, 0.956, 12.26], [-12.969, 4.286, 12.995], [-11.887, 1.347, 13.119], [-16.302, 3.878, 13.486], [-9.633, 4.285, 13.41], [-6.332, 4.242, 13.439], [-2.973, 4.072, 13.577], [-6.359, 1.1, 13.998], [-16.227, 1.433, 14.461], [-9.651, 1.11, 14.332], [-2.908, 1.216, 14.302], [-14.413, 5.6, 15.297], [-14.098, 2.641, 15.344], [-7.901, 2.639, 15.607], [-1.201, 5.607, 15.654], [-4.698, 5.608, 15.558], [-7.957, 5.573, 15.688], [-4.743, 2.623, 15.561], [-11.374, 5.58, 15.691], [-11.1, 2.733, 15.818], [-1.321, 2.685, 15.815], [-9.536, 4.15, 17.528], [-6.056, 4.13, 17.394], [-3.104, 4.209, 17.171], [-15.962, 4.093, 16.928], [-13.187, 4.174, 17.388], [-9.551, 1.132, 17.571], [-6.088, 1.156, 17.448], [-3.062, 1.102, 17.33], [-15.979, 1.204, 17.07], [-13.157, 1.124, 17.408], [-7.738, 5.593, 19.043], [-4.471, 5.59, 19.143], [-1.294, 5.587, 18.982], [-14.837, 5.596, 18.999], [-11.354, 5.571, 18.97], [-7.769, 2.651, 18.98], [-4.45, 2.657, 19.087], [-1.273, 2.646, 19.011], [-14.816, 2.658, 18.999], [-11.397, 2.636, 18.975], [-9.492, 4.111, 20.966], [-6.134, 4.117, 21.19], [-2.898, 4.112, 21.327], [-16.447, 4.117, 21.197], [-13.083, 4.113, 21.014], [-9.558, 1.162, 20.947], [-6.108, 1.197, 21.186], [-2.866, 1.174, 21.304], [-16.422, 1.178, 21.18], [-13.11, 1.159, 21.006], [-11.268, 2.662, 22.398], [-7.925, 2.6, 22.656], [-4.851, 2.683, 23.216], [-0.988, 2.672, 23.251], [-14.733, 2.715, 22.725], [-11.261, 5.524, 22.374], [-7.888, 5.659, 22.63], [-4.819, 5.623, 23.048], [-1.002, 5.604, 23.101], [-14.723, 5.515, 22.716]]}}, {"contact_face": "(101)", "contact_strains_percent": [5.4, -4.1], "area_angstrom2": 73.9, "formula": "Cu16Hf40In34P41", "electron_barrier_eV": 0.26, "hole_barrier_eV": 1.08, "interface_energy_J_per_m2": -0.92, "rough_electron_barriers_at_the_semiconductors_upper_and_lower_faces_from_the_field_in_its_middle_eV": [0.2, 0.31], "depth_of_the_deepest_atom_whose_bonding_differs_from_the_bulks_angstrom": 4.4, "k_mesh": [4, 4, 1], "largest_force_eV_per_angstrom": 0.057, "relaxation_settled": true, "thickest_mixed_layer_angstrom": 3.8, "contact_atoms": 56, "contact_atoms_over_3.6_angstrom_from_the_semiconductors": 24, "structure_from_the_learned_potential": {"lattice_angstrom": [[4.174, 5.904, 0.0], [-8.349, 5.904, 0.0], [1.903, 0.904, 39.665]], "species": ["Hf", "Hf", "Hf", "Hf", "Cu", "Cu", "Cu", "Cu", "P", "Hf", "Hf", "P", "Hf", "Hf", "Hf", "Hf", "P", "Hf", "P", "P", "P", "P", "In", "Hf", "In", "In", "In", "P", "In", "P", "In", "P", "In", "In", "P", "In", "P", "P", "In", "In", "In", "In", "P", "P", "P", "In", "In", "In", "P", "P", "P", "In", "In", "In", "P", "P", "P", "In", "In", "In", "P", "P", "P", "In", "In", "In", "P", "P", "P", "In", "In", "In", "P", "P", "P", "In", "P", "In", "P", "In", "P", "In", "In", "P", "Hf", "P", "P", "P", "Hf", "Hf", "In", "P", "Hf", "Hf", "Hf", "Hf", "P", "Hf", "Cu", "P", "Cu", "Cu", "Cu", "Hf", "Hf", "Hf", "Hf", "Hf", "Hf", "Hf", "Hf", "Cu", "Cu", "Cu", "Cu", "Hf", "Hf", "Hf", "Hf", "Hf", "Hf", "Hf", "Hf", "Cu", "Cu", "Cu", "Cu", "Hf", "Hf", "Hf", "Hf"], "cartesian_positions_angstrom": [[-0.244, 2.704, -17.695], [-2.319, 8.74, -17.521], [-7.378, 5.658, -17.35], [-0.913, 5.779, -17.406], [-2.337, 4.063, -16.44], [2.644, 6.247, -16.502], [-4.772, 9.649, -16.252], [-3.314, 6.564, -16.093], [-0.932, 7.726, -15.616], [0.963, 4.233, -15.361], [-5.861, 7.073, -15.212], [0.006, 1.696, -15.364], [-4.563, 4.311, -15.143], [1.594, 7.884, -14.762], [-2.973, 8.654, -14.206], [-1.492, 5.747, -14.003], [-5.41, 9.151, -13.953], [3.659, 5.643, -13.863], [-6.35, 5.154, -13.434], [0.994, 5.86, -13.272], [-2.979, 3.826, -13.075], [-2.491, 7.363, -12.046], [0.932, 3.311, -12.197], [-4.258, 5.593, -11.938], [-1.534, 1.736, -11.791], [-7.289, 6.169, -11.068], [-0.126, 6.621, -10.854], [-4.185, 4.586, -9.543], [2.072, 2.925, -9.496], [-4.084, 10.242, -9.458], [-1.965, 8.775, -9.503], [-0.043, 4.497, -9.324], [-2.171, 3.008, -9.319], [-4.154, 11.746, -7.344], [-6.276, 7.402, -7.339], [-4.19, 5.926, -7.323], [2.115, 7.368, -7.294], [-2.082, 7.389, -7.331], [0.008, 5.932, -7.233], [-2.087, 8.855, -5.218], [-6.262, 8.855, -5.218], [-2.087, 2.952, -5.218], [-4.174, 4.428, -5.218], [-4.174, 10.331, -5.218], [0.0, 4.428, -5.218], [-4.174, 5.904, -3.131], [-4.174, 11.807, -3.131], [0.0, 5.904, -3.131], [-2.087, 7.38, -3.131], [-6.262, 7.38, -3.131], [2.087, 7.38, -3.131], [-2.087, 8.855, -1.044], [-6.262, 8.855, -1.044], [-2.087, 2.952, -1.044], [-4.174, 4.428, -1.044], [-4.174, 10.331, -1.044], [0.0, 4.428, -1.044], [-4.174, 5.904, 1.044], [-8.349, 5.904, 1.044], [0.0, 5.904, 1.044], [-2.087, 7.38, 1.044], [-6.262, 7.38, 1.044], [2.087, 7.38, 1.044], [-2.087, 8.855, 3.131], [-6.262, 8.855, 3.131], [-2.087, 2.952, 3.131], [-4.174, 4.428, 3.131], [-4.174, 10.331, 3.131], [0.0, 4.428, 3.131], [-4.174, 5.904, 5.218], [-8.349, 5.904, 5.218], [0.0, 5.904, 5.218], [-2.087, 7.38, 5.218], [-6.262, 7.38, 5.218], [2.087, 7.38, 5.218], [2.106, 3.244, 7.094], [-4.216, 4.336, 7.194], [-2.054, 2.984, 7.262], [-0.059, 4.544, 7.421], [-2.113, 8.632, 7.477], [-4.072, 10.405, 7.507], [-4.104, 6.216, 8.882], [-0.561, 6.614, 9.082], [1.957, 7.267, 9.2], [3.772, 5.568, 9.967], [1.086, 1.56, 10.583], [-3.782, 9.136, 10.769], [-3.851, 4.471, 11.071], [-2.303, 2.465, 11.534], [-4.902, 6.917, 11.581], [-1.288, 5.599, 11.677], [2.31, 5.747, 12.094], [-1.565, 8.744, 12.032], [1.033, 3.58, 12.102], [-4.328, 9.875, 13.209], [0.1, 1.097, 13.169], [-6.239, 5.179, 13.277], [-3.7, 4.888, 13.675], [-1.192, 3.673, 13.681], [-3.213, 7.472, 13.706], [-5.614, 7.756, 14.143], [1.74, 5.408, 14.306], [0.937, 8.069, 14.231], [-0.901, 6.187, 14.893], [-1.699, 9.116, 15.195], [0.679, 3.133, 15.412], [-6.897, 5.954, 15.65], [-2.42, 3.958, 16.282], [-3.687, 6.896, 16.216], [-4.799, 9.893, 16.279], [2.718, 6.982, 16.208], [-6.158, 7.805, 17.428], [0.752, 5.264, 17.025], [0.019, 7.924, 17.064], [-4.917, 4.774, 17.286], [-2.635, 8.987, 18.282], [-7.94, 5.958, 18.363], [-0.414, 3.075, 18.467], [-1.569, 6.07, 18.243], [-3.347, 3.827, 19.312], [-4.474, 6.724, 19.272], [-5.639, 9.746, 19.161], [1.704, 6.809, 19.211], [1.41, 1.656, 20.23], [-0.164, 5.05, 20.386], [-0.863, 7.725, 20.29], [-6.194, 4.903, 20.264], [-3.584, 8.812, 21.35], [3.714, 5.77, 21.268], [-1.465, 3.01, 21.635], [-2.519, 5.965, 21.488]]}, "structure_relaxed_in_r2scan": {"lattice_angstrom": [[4.174, 5.904, 0.0], [-8.349, 5.904, 0.0], [2.035, 0.763, 39.744]], "species": ["Hf", "Hf", "Hf", "Hf", "Cu", "Cu", "Cu", "Cu", "P", "Hf", "Hf", "P", "Hf", "Hf", "Hf", "Hf", "P", "Hf", "P", "P", "P", "P", "In", "Hf", "In", "In", "In", "P", "In", "P", "In", "P", "In", "In", "P", "In", "P", "P", "In", "In", "In", "In", "P", "P", "P", "In", "In", "In", "P", "P", "P", "In", "In", "In", "P", "P", "P", "In", "In", "In", "P", "P", "P", "In", "In", "In", "P", "P", "P", "In", "In", "In", "P", "P", "P", "In", "P", "In", "P", "In", "P", "In", "In", "P", "Hf", "P", "P", "P", "Hf", "Hf", "In", "P", "Hf", "Hf", "Hf", "Hf", "P", "Hf", "Cu", "P", "Cu", "Cu", "Cu", "Hf", "Hf", "Hf", "Hf", "Hf", "Hf", "Hf", "Hf", "Cu", "Cu", "Cu", "Cu", "Hf", "Hf", "Hf", "Hf", "Hf", "Hf", "Hf", "Hf", "Cu", "Cu", "Cu", "Cu", "Hf", "Hf", "Hf", "Hf"], "cartesian_positions_angstrom": [[-0.281, 2.853, -17.697], [-2.361, 8.844, -17.649], [-7.378, 5.767, -17.395], [-0.963, 5.893, -17.444], [-2.476, 4.146, -16.596], [2.629, 6.384, -16.578], [-4.856, 9.8, -16.346], [-3.47, 6.635, -16.32], [-1.016, 7.848, -15.708], [0.941, 4.376, -15.371], [-5.942, 7.217, -15.233], [-0.065, 1.852, -15.345], [-4.676, 4.433, -15.253], [1.478, 7.956, -14.871], [-3.07, 8.773, -14.364], [-1.633, 5.875, -14.13], [-5.477, 9.287, -13.956], [3.59, 5.752, -13.925], [-6.429, 5.242, -13.468], [0.843, 6.028, -13.29], [-3.04, 3.887, -13.159], [-2.688, 7.387, -12.267], [0.626, 3.386, -12.24], [-4.326, 5.555, -11.951], [-1.688, 1.597, -11.706], [-7.414, 6.142, -11.098], [-0.439, 6.709, -10.876], [-4.107, 4.62, -9.529], [2.135, 2.732, -9.561], [-4.042, 10.15, -9.478], [-1.859, 8.798, -9.358], [0.072, 4.493, -9.457], [-2.07, 3.051, -9.329], [-4.139, 11.707, -7.377], [-6.269, 7.373, -7.3], [-4.166, 5.936, -7.31], [2.15, 7.374, -7.304], [-2.027, 7.344, -7.257], [0.075, 5.884, -7.291], [-2.087, 8.855, -5.218], [-6.262, 8.855, -5.218], [-2.087, 2.952, -5.218], [-4.174, 4.428, -5.218], [-4.174, 10.331, -5.218], [0.0, 4.428, -5.218], [-4.174, 5.904, -3.131], [-4.174, 11.807, -3.131], [0.0, 5.904, -3.131], [-2.087, 7.38, -3.131], [-6.262, 7.38, -3.131], [2.087, 7.38, -3.131], [-2.087, 8.855, -1.044], [-6.262, 8.855, -1.044], [-2.087, 2.952, -1.044], [-4.174, 4.428, -1.044], [-4.174, 10.331, -1.044], [0.0, 4.428, -1.044], [-4.174, 5.904, 1.044], [-8.349, 5.904, 1.044], [0.0, 5.904, 1.044], [-2.087, 7.38, 1.044], [-6.262, 7.38, 1.044], [2.087, 7.38, 1.044], [-2.087, 8.855, 3.131], [-6.262, 8.855, 3.131], [-2.087, 2.952, 3.131], [-4.174, 4.428, 3.131], [-4.174, 10.331, 3.131], [0.0, 4.428, 3.131], [-4.174, 5.904, 5.218], [-8.349, 5.904, 5.218], [0.0, 5.904, 5.218], [-2.087, 7.38, 5.218], [-6.262, 7.38, 5.218], [2.087, 7.38, 5.218], [2.102, 3.246, 7.1], [-4.219, 4.362, 7.211], [-2.089, 2.984, 7.264], [-0.069, 4.522, 7.386], [-2.085, 8.653, 7.507], [-4.092, 10.415, 7.505], [-3.88, 6.209, 8.924], [-0.577, 6.501, 9.095], [1.902, 7.306, 9.23], [3.76, 5.649, 9.925], [1.225, 1.555, 10.485], [-3.898, 9.159, 10.745], [-3.884, 4.402, 11.109], [-2.808, 2.092, 11.679], [-4.828, 6.864, 11.594], [-1.287, 5.69, 11.74], [2.438, 5.701, 12.147], [-1.686, 8.814, 11.995], [0.948, 3.709, 11.892], [-4.338, 9.901, 13.228], [0.242, 1.147, 13.002], [-6.224, 5.22, 13.287], [-3.7, 4.902, 13.691], [-1.248, 3.562, 13.51], [-3.202, 7.498, 13.73], [-5.589, 7.826, 14.171], [1.798, 5.531, 14.316], [0.794, 8.161, 14.37], [-0.924, 6.198, 14.826], [-1.767, 9.154, 15.224], [0.646, 3.225, 15.295], [-6.86, 6.023, 15.65], [-2.384, 3.997, 16.255], [-3.679, 6.966, 16.246], [-4.736, 9.938, 16.326], [2.798, 7.032, 16.23], [-6.263, 7.939, 17.376], [0.748, 5.343, 16.899], [0.008, 7.955, 16.999], [-4.847, 4.775, 17.197], [-2.599, 9.012, 18.351], [-7.873, 6.003, 18.402], [-0.381, 3.118, 18.408], [-1.544, 6.099, 18.281], [-3.325, 3.816, 19.234], [-4.495, 6.745, 19.255], [-5.573, 9.744, 19.208], [1.781, 6.804, 19.192], [1.405, 1.657, 20.373], [-0.039, 5.059, 20.398], [-0.725, 7.65, 20.368], [-6.237, 4.957, 20.364], [-3.535, 8.765, 21.375], [3.747, 5.758, 21.302], [-1.377, 2.96, 21.51], [-2.497, 5.898, 21.394]]}}], "notes_on_the_results": {"notes": ["in cells 1 and 2 the two interfaces together are rich in the semiconductor's anions, as the search could choose among a face's endings and add atoms; a real contact with fewer to draw on could have another barrier", "at electron barriers under 0.09 eV the Fermi level is inside r²SCAN's own conduction band, whose electrons may hold the barrier up", "in all of its cells the two crystals have mixed, so the interface isn't abrupt: the barrier there is that of the mixed layer found, and not of the contact's own crystal and face, and the interface energy includes the heat of that reaction, as far as this thin cell and short search let it go", "the search could add or remove atoms at the chemical potentials given, as if from a reservoir, and the interface energy includes what that gained; had the two crystals been their only source, with pure elements left over, the same cells would give −0.69 J/m², or less if those elements reacted in turn"]}, "run_times": ["structure search with the learned potential PET-MAD, 5 runs (131 to 175 atoms): 709 to 1,286 s each on 16 vCPUs (AMD EPYC).", "r²SCAN relaxation in our DFT code, 2 runs (131 to 175 atoms): 590 to 839 s each on 16 vCPUs (AMD EPYC).", "r²SCAN single point in our DFT code (175 atoms): 818 s on 60 vCPUs (Intel Xeon).", "r²SCAN single point in our DFT code (131 atoms): 261 s on 16 vCPUs (AMD EPYC)."]}